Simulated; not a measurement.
{"reaction": "Li(OAc) → Li + OAc", "what": "Loss of OAc from (acetato)lithium as a radical, in the gas", "ligands": {"OAc": "acetato"}, "about": "Each species is calculated as one uncharged molecule in vacuum, in its lowest form found, whatever its form in a real solid, liquid or vapour. Molecules are chosen to fill series, and some have never been made.", "series": ["Loss of OAc from M(OAc) as a radical, in the gas", "Loss of X from LiX as a radical, in the gas"], "method": {"program": "The DFT code, in Gaussian basis sets, with all electrons and scalar relativity (X2C).", "structures": "Shapes, conformers and spins were searched with the learned potential OrbMol-v2. The lowest few of each spin were then relaxed in PBE0-D3(BJ), which also gave the harmonic vibrations. That used x2c-TZVPPall on C and H, and the energies' basis on other atoms.", "energies": "Single points on those structures, each with a search for lower electronic states, in x2c-TZVPPall (quadruple zeta from K on) with added diffuse functions, and with no counterpoise correction. Open shells are unrestricted, and so is a singlet where that lowers it. Each species has the spin that is lowest in ωB97M-V, which is the main method. ωB97M(2) is a double hybrid.", "CCSD(T)": "On restricted Hartree–Fock orbitals, in x2c-TZVPPall, plus MP2's change on going to x2c-QZVPPall with added diffuse functions. Hf to Hg instead have cc-pwCVTZ-PP and cc-pwCVQZ-PP, with core potentials. The valence is correlated, with any shells just under it, and the rest is frozen. It isn't extrapolated to a complete basis. Where CCSD(T)'s reference wasn't Hartree–Fock's lowest determinant, both runs of MP2 kept that reference, by maximum overlap. ", "thermal_terms": "An ideal gas at 1 bar, of rigid rotors with PBE0-D3(BJ)'s unscaled harmonic vibrations. The entropy of modes under about 100 cm⁻¹ is damped by Grimme's formula. Only one conformer counts, so entropies and free energies of floppy molecules are rough. All the methods share these terms, and the spin–orbit shift.", "charges_and_bond_orders": "Intrinsic charges and spin populations come from the DFT code's own form of intrinsic atomic orbitals, and bond orders are Wiberg–Mayer indices in similar orbitals.", "spin_orbit_coupling": "Only degenerate radicals' first-order lowering is counted, from their PBE0 orbitals, or for a free atom from the DFT code's built-in PBE atom."}, "check_against_measurements": "This reaction counts as unchecked, as the check had too few cases like it. On 36 measured main-group bond enthalpies (nearly all to H, halogens or alkyls, and none of them to Ga or In), ωB97M-V is off by a mean of 10 kJ/mol (3.1%), and passes the marks that were set beforehand.", "check_of_the_search": "Of 139 random reactions that were searched again, with 2.5 times the effort and other random starts, 0 of 263 species and 2 of 32 saddles came out over 4 kJ/mol lower. The largest fall in a barrier was 41 kJ/mol (13%). The reaction enthalpies moved by a mean of 0.1 kJ/mol (0.04%). That leaves out 1 whose repeat hadn't ended.", "doubts": ["Some of these results are doubtful; see the notes after them."], "products_less_reactants": {"enthalpy_at_298_K_kJ_per_mol": {"ωB97M-V": 514.1, "PBE0-D3(BJ)": 477.4, "r²SCAN-D4": 466.4, "ωB97M(2)": 500.2, "CCSD(T)": 509.8}, "agreement": "The 5 values agree on its sign. They span 48 kJ/mol, or 9% of ωB97M-V's.", "its_parts_kJ_per_mol": {"ωB97M-V electronic energy": 521.7, "spin–orbit shift": 0.0, "PBE0-D3(BJ) zero-point energy": -11.3, "heating to 298 K": 3.7}, "PBE0-D3(BJ)_entropy_at_298_K_J_per_mol_K": 124, "ωB97M-V_Gibbs_energy_at_1_bar_kJ_per_mol": {"298 K": 477, "500 K": 452, "700 K": 426}, "D3(BJ)_dispersion's_part_of_PBE0's_value_kJ_per_mol": 2.3}, "the_broken_bond_in_PBE0-D3(BJ)": {"ligand": "OAc", "binds": "by 2 of its 2 possible donor atoms", "distances_Å": {"Li–O": [1.838, 1.839]}, "sum_of_those_bonds'_orders": 0.25, "ligand's_intrinsic_charge_e": -0.88, "ligand's_Bader_charge_e": -0.92, "electronic_energy_to_part_the_unrelaxed_fragments_kJ_per_mol": 501, "their_relaxation_afterwards_kJ_per_mol": {"the rest": 0, "the ligand": -17}}, "ceilings_on_the_rate": {"method": "A rough ceiling, as no path was searched: the equilibrium constant, times the rate at which the two products would rejoin if every collision of hard spheres 5 Å across did so, and at most kT/h. A barrier to rejoining, a change of spin or the need to line up makes the real rate lower, perhaps by powers of ten. It's the forward rate alone, in the high-pressure limit, so a small molecule at a reactor's pressure can be far slower, and a surface far faster. The rates aren't checked against measurements, and an error of 10 kJ/mol changes one 8-fold at 300 °C. The methods share their entropies, whose error can be tenfold too, and isn't in the spread.", "200 °C": {"log10_of_the_rate_per_s": {"ωB97M-V": -40.1, "PBE0-D3(BJ)": -36.0, "r²SCAN-D4": -34.8, "ωB97M(2)": -38.5, "CCSD(T)": -39.6}, "spread_across_methods_in_powers_of_ten": 5.3, "in_ωB97M-V": {"set_by": "the products' parting", "ΔH_kJ_per_mol": 515, "log10_of_the_prefactor_of_exp(−ΔH/RT)_per_s": 16.8}}, "300 °C": {"log10_of_the_rate_per_s": {"ωB97M-V": -30.2, "PBE0-D3(BJ)": -26.8, "r²SCAN-D4": -25.8, "ωB97M(2)": -28.9, "CCSD(T)": -29.8}, "spread_across_methods_in_powers_of_ten": 4.3, "in_ωB97M-V": {"set_by": "the products' parting", "ΔH_kJ_per_mol": 515, "log10_of_the_prefactor_of_exp(−ΔH/RT)_per_s": 16.8}}, "400 °C": {"log10_of_the_rate_per_s": {"ωB97M-V": -23.2, "PBE0-D3(BJ)": -20.4, "r²SCAN-D4": -19.5, "ωB97M(2)": -22.2, "CCSD(T)": -22.9}, "spread_across_methods_in_powers_of_ten": 3.7, "in_ωB97M-V": {"set_by": "the products' parting", "ΔH_kJ_per_mol": 515, "log10_of_the_prefactor_of_exp(−ΔH/RT)_per_s": 16.7}}}, "species": [{"species": "Li(OAc)", "name": "(acetato)lithium", "formula": "C2H3LiO2", "spin": "singlet", "starts_relaxed": {"by the learned potential": 24, "by DFT, until clearly higher": 3}, "in_PBE0-D3(BJ)": {"bonds_to_the_centre": [{"ligand": "OAc", "count": 1, "binds": "by 2 of its 2 possible donor atoms", "distances_Å": {"Li–O": [1.838, 1.839]}, "sum_of_those_bonds'_orders": 0.25, "ligand's_intrinsic_charge_e": -0.88}], "angles_degrees": {"O–Li–O": [74]}, "centre's_charge_e": {"intrinsic": 0.88, "Bader": 0.92}, "dipole_moment_D": 3.32, "highest_filled_level_eV": -7.39, "orbital_gap_eV": 6.69, "zero_point_energy_kJ_per_mol": 136.3, "entropy_at_298_K_J_per_mol_K": 300, "strongest_harmonic_infrared_bands_[cm⁻¹,km/mol]": [[148, 88], [581, 77], [723, 101], [1500, 197], [1600, 514]], "atoms_Å": "Li 0.000 0.000 0.000; O -0.016 0.448 -1.784; C 1.216 0.173 -1.693; C 2.097 0.325 -2.901; O 1.726 -0.206 -0.599; H 2.925 -0.380 -2.862; H 1.520 0.203 -3.815; H 2.514 1.335 -2.895"}}, {"species": "Li", "name": "lithium atom", "formula": "Li", "spin": "doublet", "⟨S²⟩_in_ωB97M-V": 0.75, "in_PBE0-D3(BJ)": {"centre's_intrinsic_spin_population": 1.0, "dipole_moment_D": 0.0, "highest_filled_level_eV": -3.81, "orbital_gap_eV": 3.04, "zero_point_energy_kJ_per_mol": 0.0, "entropy_at_298_K_J_per_mol_K": 139, "atoms_Å": "Li 0.000 0.000 0.000"}}, {"species": "OAc", "name": "the neutral radical of the acetato ligand", "formula": "C2H3O2", "smiles": "CC([O])=O", "spin": "doublet", "⟨S²⟩_in_ωB97M-V": 0.757}], "notes_on_the_results": {"doubts": ["The DFT code warned of OAc in CCSD(T) (other roots, reference not lowest), so that method's value is less sure."]}, "run_times": ["search over shapes, conformers and spins, with the learned potential OrbMol-v2, 2 runs (7 to 8 atoms): 19 to 23 s each on 4 vCPUs (AMD EPYC).", "PBE0-D3(BJ) relaxations and vibrations, in the DFT code, 3 runs (1 to 8 atoms): 8 to 81 s each on 4 vCPUs (AMD EPYC).", "single points in four functionals, with PBE0's charges and bond orders, in the DFT code, 3 runs (1 to 8 atoms): 13 to 50 s each on 4 vCPUs (AMD EPYC).", "CCSD(T) in a triple-zeta basis, and MP2 in a quadruple-zeta one, in the DFT code, 3 runs (7 to 8 atoms): 18 to 77 s each on 8 vCPUs (AMD EPYC, Intel Xeon).", "CCSD(T) in a triple-zeta basis, and MP2 in a quadruple-zeta one, in the DFT code (1 atoms): 5 s on 4 vCPUs (AMD EPYC).", "PBE0-D3(BJ) single points of the two unrelaxed fragments, in the DFT code (7 atoms): 9 s on 4 vCPUs (AMD EPYC)."]}